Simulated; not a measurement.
{"formula": "Mg14TiCu", "space_group": "Amm2", "property": "relaxed structure and formation energy", "method": {"name": "r²SCAN", "program": "dft", "known_error": "On alloys and other crystals with few anions or none in our tests, it missed measured formation enthalpies by 0.05 eV per atom and volumes by 1.5% on average. Its competing phases and elements may have used any of our builds. Put on one zero, their energies agreed within 0.13 meV per atom in nine of ten, but about one magnetic run in fifty ended in another state."}, "notes": ["A learned potential took the relaxation's first steps, and DFT finished it. No distortion of lower symmetry was looked for, except any that an order of spins or orbitals brings, so the crystal may be unstable against one.", "The hull is built from a list of measured and predicted phases of these elements, in the same method. Most of those were relaxed by a learned potential and then loosely by DFT, which in a few left the potential's cell as it was.", "In our tests the cohesive energies of 22 transition metals missed by 0.4 eV per atom on average, and a compound carries its elements' errors in proportion.", "The states at the Fermi level are averaged over about 0.1 eV.", "A label such as Mg1 counts that element's sites, in the structure's order.", "The formation energy is relative to hcp Mg, ω-Ti (lower in r²SCAN than its usual form) and fcc Cu.", "The relaxed crystal is itself among the listed phases, one from the Materials Project.", "r²SCAN can give a metal moments that are too large, or that the real one lacks, and can choose the wrong order."], "caution": "Some of these results are doubtful; see the notes after them.", "structure": {"cell": {"a": 9.951, "b": 6.216, "c": 10.948}, "sites": [["Mg", "2a", 0, 0, 0], ["Mg", "2a", 0, 0, 0.4987], ["Mg", "4c", 0.2502, 0, 0.6631], ["Mg", "4c", 0.268, 0, 0.1574], ["Mg", "4d", 0, 0.2466, 0.2505], ["Mg", "4e", 0.5, 0.2417, 0.7559], ["Mg", "8f", 0.2618, 0.2497, 0.9179], ["Ti", "2b", 0.5, 0, 0.5084], ["Cu", "2b", 0.5, 0, 0.9936]], "relaxed_in": "r²SCAN", "before_relaxation": {"source": "a calculated one from the Alexandria database", "space_group": "Amm2", "cell": {"a": 10.028, "b": 6.251, "c": 10.903}, "sites": [["Mg", "2a", 0, 0, 0], ["Mg", "2a", 0, 0, 0.4985], ["Mg", "4c", 0.2521, 0, 0.6634], ["Mg", "4c", 0.2681, 0, 0.1603], ["Mg", "4d", 0, 0.2473, 0.2502], ["Mg", "4e", 0.5, 0.242, 0.754], ["Mg", "8f", 0.2641, 0.2499, 0.9198], ["Ti", "2b", 0.5, 0, 0.506], ["Cu", "2b", 0.5, 0, 0.9957]]}}, "values": {"formation_energy_eV_per_atom": 0.061, "energy_above_hull_meV_per_atom": 80, "cohesive_energy_eV_per_atom": 1.97, "band_gap_eV": 0.0, "states_at_fermi_level_per_eV_per_atom": 0.41, "unenhanced_sommerfeld_coefficient_mJ_per_K2_per_mol_of_atoms": 0.97, "density_g_per_cm3": 2.22, "volume_Å3_per_atom": 21.16, "magnetic_order": "antiferromagnetic", "kind_of_order_is_decided_in_this_method": true, "net_moment_μB_per_formula_unit": 0.0, "dimensions_of_bonding": 3, "is_polar": true, "nearest_neighbours_Å": {"Mg–Cu": 2.92, "Mg–Mg": 2.96, "Mg–Ti": 3.0}, "neighbours": {"Mg1, Mg2 and Mg5": "12 Mg at 3.07 to 3.24 Å [anticuboctahedron]", "Mg3": "1 Ti at 3.01 Å and 11 Mg at 3.07 to 3.19 Å [anticuboctahedron]", "Mg4": "1 Cu at 2.92 Å and 11 Mg at 3.01 to 3.25 Å [anticuboctahedron]", "Mg6": "8 Mg at 2.96 to 3.21 Å, 2 Cu at 3.01 and 3.29 Å and 2 Ti at 3.10 and 3.20 Å [anticuboctahedron]", "Mg7": "1 Cu at 2.95 Å, 10 Mg at 2.96 to 3.25 Å and 1 Ti at 3.00 Å [anticuboctahedron]", "Ti": "10 Mg at 3.00 to 3.20 Å and 2 Cu at 3.11 Å [anticuboctahedron]", "Cu": "10 Mg at 2.92 to 3.29 Å and 2 Ti at 3.11 Å [anticuboctahedron]"}, "lowest_mixture_of_other_formulas": [{"formula": "Mg", "share_of_atoms": 0.812}, {"formula": "Mg2Cu", "space_group": "Fddd", "share_of_atoms": 0.094, "formation_energy_eV_per_atom": -0.095, "structure_is_from": "the Materials Project"}, {"formula": "Ti2Cu", "space_group": "I4/mmm", "share_of_atoms": 0.094, "formation_energy_eV_per_atom": -0.117, "structure_is_from": "the Materials Project"}], "energy_above_that_mixture_meV_per_atom": 80}, "notes_on_the_results": {"notes": ["Another structure of this formula, one from the Materials Project in space group P-6m2, lies 2 meV per atom below the crystal, which counts as a tie, and has nearly the same volume."]}, "run_times": {"relaxation_and_ground_state": ["The learned potential PET-MAD, first guess at the structure, which DFT may not use (16 atoms): 15 s on 4 vCPUs (AMD EPYC).", "r²SCAN single point, 2 runs (16 atoms): 38 s (108 k-points, light settings) and 49 s (32 k-points, spin-polarised) on 4 vCPUs (Intel Xeon).", "r²SCAN single point, 10 runs (spin-polarised): from 25 s (16 atoms, 108 k-points, light settings) to 3.1 min (32 atoms, 324 k-points) on 16 vCPUs (Intel Xeon), summing to 11 min.", "r²SCAN relaxation, 2 runs (spin-polarised, 4 steps): 59 s (16 atoms, 120 k-points) and 65 s (32 atoms, 72 k-points) on 16 vCPUs (Intel Xeon).", "r²SCAN single point with band energies (32 atoms, 324 k-points, bands at 83 k-points, spin-polarised): 4.2 min on 16 vCPUs (Intel Xeon).", "Together these used 4.8 vCPU-hours."]}}